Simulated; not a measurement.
{"formula": "Sc2S3", "space_group": "P-1", "property": "large polarons", "method": {"name": "r²SCAN, by Fröhlich's model and Feynman's solution of it, from the band masses, the Born charges and the vibrations at Γ", "program": "dft", "known_error": "In our tests on six simple semiconductors and halides, the electrons' coupling lay within 20% of the value that follows from measurements in five (listed by Devreese, arXiv:cond-mat/0004497) and was half of it in CuCl (whose measured phonon we took from memory), and holes, edges of d or f bands and compounds of Pb, Bi or Po weren't tested."}, "notes": ["Masses are in electron masses, at the polar phonons' energy from each band edge, and α is the Fröhlich coupling. The model leaves out short-range forces, which can trap a carrier whatever its α.", "Here k is in the reciprocal vectors of the cell that is given.", "The remaining notes are on the crystal's structure and ground state.", "The gap in r²SCAN is typically 20 to 30% too narrow, by our tests."], "caution": "Some of these results are doubtful; see the notes after them.", "values": {"electron_frohlich_coupling": null, "electron_polaron_binding_meV": null, "electron_polaron_mass_m_e": null, "hole_frohlich_coupling": 1.32, "hole_polaron_binding_meV": 62, "hole_polaron_mass_m_e": 0.86, "mean_longitudinal_polar_phonon_meV": 46}, "structure": {"cell": {"a": 6.41, "b": 6.409, "c": 12.266, "alpha": 79.98, "beta": 85.02, "gamma": 60.04}, "sites": [["Sc", "1a", 0, 0, 0], ["Sc", "1g", 0, 0.5, 0.5], ["Sc", "2i", 0.3324, 0.3327, 0], ["Sc", "2i", 0.3329, 0.8409, 0.4778], ["Sc", "2i", 0.3349, 0.7474, 0.7531], ["S", "2i", 0.0086, 0.7069, 0.8806], ["S", "2i", 0.0258, 0.1134, 0.6186], ["S", "2i", 0.3214, 0.4858, 0.6185], ["S", "2i", 0.3335, 0.0309, 0.8806], ["S", "2i", 0.343, 0.6171, 0.1213], ["S", "2i", 0.3467, 0.218, 0.3815]], "relaxed_in": "r²SCAN", "starting_structure": "a guess, made by putting other elements into another crystal's structure, and relaxing or resizing it with learned potentials"}, "ground_state": {"method": "r²SCAN", "program": "dft", "energy_above_hull_meV_per_atom": 12, "magnetic_order": "none"}, "notes_on_the_results": {"notes": ["ε∞ is 7.04 and ε₀ is 19.5, and 1/ε∞ − 1/ε₀, as a mean over directions, is 0.0908. The longitudinal polar modes that screen most lie between 37 and 50 meV.", "Electrons, at the zone-boundary point k = (0.5, 0.5, 0): the conductivity mass is 1.1, and α uses ⟨√m⟩² = 1.8. Summed over the polar modes, α is 2.11, and with a mean phonon of 46 meV the length √(ħ/2mω) is 6.8 Å. The polaron is bound by 99.8 meV, and its mass is 2.1. With the band's anisotropy, the coupling is taken to add to the polaron's mass as α = 3.14 would in a round band. By direction and band, the masses run from about 0.44 to 13 or more, so one mass stands for them only roughly. None of these numbers for the electrons counts as a value, since in r²SCAN another valley at the zone-boundary point k = (0, 0.5, 0.5), or a flat stretch of the band, lies within 0.05 eV of their edge, and the model leaves that out.", "Holes, at Γ: the conductivity mass is 0.65, and α uses ⟨√m⟩² = 0.70, over 2 bands. Summed over the polar modes, α is 1.32, and with a mean phonon of 46 meV the length √(ħ/2mω) is 10.9 Å. The polaron is bound by 61.7 meV, and its mass is 0.86. With the band's anisotropy, the coupling is taken to add to the polaron's mass as α = 1.50 would in a round band. By direction and band, the masses run from about 0.23 to 2.2 or more, so one mass stands for them only roughly.", "The remaining notes are on the crystal's structure and ground state.", "The crystal lies 12 meV per atom above another structure of this formula, one from the Materials Project in space group Fddd."]}, "run_times": {"this_property": ["r²SCAN DFPT Γ-point phonons, permittivity and Born charges with their ground state (20 atoms, 40 k-points, further k-points of its own for the field's response): 1.8 min on 16 vCPUs (AMD EPYC).", "r²SCAN single point with band energies, 5 runs (20 atoms, 24 k-points): from 8 s (bands at 29 k-points) to 25 s (bands at 189 k-points) on 16 vCPUs (AMD EPYC), summing to 77 s.", "Together these used 49 vCPU-minutes."]}}